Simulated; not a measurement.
{"formula": "ZnRhF5", "space_group": "C2/c", "property": "point defect", "of": {"defect": "O on F's site", "site": ["F", "4e", 0, 0.1179, 0.25]}, "method": {"name": "HSE06 supercell at one k-point, with the atoms held where r²SCAN left them after a search in PBEsol, and corrected for its size", "program": "VASP 6.6.1, with our DFT code for the band gap and the permittivities, and pydefect 0.10.1 for the correction"}, "notes": ["Charges from +1 to −1 were calculated, in a supercell of 70 atoms whose images lie 9.7 Å apart. There, at one mean-value k-point, away from Γ, VASP relaxed twelve defect structures with PBEsol, and then, with r²SCAN, the best at each charge that the defect held. A relaxation stops, often at its first step in the second functional, once it is predicted to gain under 4 meV more in the first or 8 meV in the second, and that gain is counted. One that runs out of steps may have up to 50 meV left. The size correction (after Kumagai and Oba) uses a static permittivity of 5.1 to 12.5 by axis. Of three sites it is on the one that is lowest at a charge of −1, by 0.93 and 1.61 eV in PBEsol. Its other charges were started only there, and on another site its levels may differ.", "Only the nearest neighbours are listed, so longer bonds may be left out.", "In such a compound of Rh, HSE06's gap may be too wide as well as too narrow, and the levels' depths err with it.", "The remaining notes are on the crystal's structure and ground state.", "In our tests on compounds of Rh, Ir, Pd, Pt or Au with oxygen or a halogen, the gap in r²SCAN was typically 30 to 50% narrower than HSE06's, which may itself be too wide."], "caution": "Some of these results are doubtful; see the notes after them.", "values": {"host_band_gap_eV": 3.23, "stable_charges": [0, -1], "transition_levels": [{"charges": "0/-1", "above_valence_band_eV": 2.14, "below_conduction_band_eV": 1.09}]}, "structure": {"cell": {"a": 8.333, "b": 6.293, "c": 7.351, "beta": 114.21}, "sites": [["Zn", "4e", 0, 0.4811, 0.25], ["Rh", "4a", 0, 0, 0], ["F", "4e", 0, 0.1179, 0.25], ["F", "8f", -0.035, 0.3059, 0.5337], ["F", "8f", 0.2482, 0.5662, 0.8546]], "relaxed_in": "r²SCAN", "starting_structure": "a calculated one from the Alexandria database"}, "ground_state": {"method": "r²SCAN", "program": "our DFT code", "energy_above_hull_meV_per_atom": 71, "magnetic_order": "none"}, "notes_on_the_results": {"notes": ["VASP then ran HSE06 on three of the defect's structures and on the perfect cell, with the atoms held. Those are the states that were stable in r²SCAN or might become so, and the hybrid hasn't tested any other charge. The valence-band top is the perfect cell's highest level, moved by r²SCAN's step from its k-point to the true top, and the gap of 3.2 eV is HSE06's by our DFT code.", "As the Fermi level rises through the gap, the defect's charge goes from 0 to −1. (0/−1) lies 2.14 eV above the valence-band top and 1.09 eV below the conduction-band bottom. No positive state was found to be stable in the gap (though the crossing (+1/0) lies only 0.13 eV inside the valence band).", "Counting from the valence-band top, the study from r²SCAN's energies, in the same gap, has (+1/0) at 0.96 eV; (0/−1) at 2.39 eV. Not all of that study's levels are settled.", "At a charge of −1, it has 2 Rh at 1.93 Å and 1 Zn at 2.01 Å, where F had 2 Rh at 1.98 Å and 1 Zn at 2.29 Å, and lies 0.3 Å off the site. At a charge of 0, with one unpaired electron and 96% of the atoms' spin on one O and two Rh, it has 2 Rh at 1.87 Å and 1 Zn at 2.12 Å, where F had 2 Rh at 1.98 Å and 1 Zn at 2.29 Å.", "At a charge of +1, HSE06 leaves a force of 1.2 eV/Å, net of any in the perfect cell, on an atom of a localised state that misses being stable by 0.13 eV, so that state might gain up to some tenths of an eV by relaxing.", "This method has missed carriers that trap themselves on low-spin Co in its oxides, so it may miss one on Rh here, and a level near a band edge may in truth be deeper. Not every starting structure settled in the search for a distortion that traps a hole at a charge of −1, so a lower state at a charge of 0 may have been missed.", "The remaining notes are on the crystal's structure and ground state.", "The crystal's relaxation moved far from the starting structure."], "on_the_method": {"known_error": "Only two deep acceptors' levels were checked, which were 0.06 and 0.13 eV deeper than measured."}}, "run_times": {"this_property": ["Our DFT code, r²SCAN single point (14 atoms, 63 k-points): 5 s on 4 vCPUs (AMD EPYC).", "Our DFT code, HSE06 single point with band energies (14 atoms, 98 k-points, bands at 2 k-points): 72 s on 16 vCPUs (Intel Xeon).", "Our DFT code, r²SCAN single point with band energies (14 atoms, 128 k-points, bands at 4 k-points): 7 s on 4 vCPUs (AMD EPYC).", "Our DFT code, r²SCAN DFPT Γ-point phonons, permittivity and Born charges with their ground state (14 atoms, 147 k-points, further k-points of its own for the field's response): 86 s on 16 vCPUs (Intel Xeon).", "pydefect, finite-size charge corrections, 12 runs: 2 to 4 s each on 4 vCPUs, summing to 34 s.", "Its runs, timed or not, include those on the perfect crystal, and the semilocal search for the defect's structures."]}}